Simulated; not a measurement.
{"subject": "Diffusion of one Ir adatom at a B step (with a triangular microfacet) of Rh(111)", "series": ["Adatoms at a B step (with a triangular microfacet) of Rh(111), in which the adatom changes", "Ir adatoms at a B step (with a triangular microfacet) of metals' close-packed faces, in which the substrate's metal changes"], "substrate": "The cell has Rh₉₆ and one adatom, in 10.69 × 12.54 Å at 90°, and is 24.7 Å high. It was cut from the fcc crystal (a = 3.780 Å in PBEsol), with close-packed rows along x, and its lowest 48 atoms are held. The slab is the vicinal (3 3 2) face, whose straight steps have no kinks and lie only five or six rows apart. The clean slab was relaxed in each semilocal method, also from one random shake, which found nothing lower by over 0.02 eV. No other reconstruction was tried, whatever the real face does.", "method": {"PBEsol": "Plane-wave PAW in the DFT code, with a cutoff of 420 eV (the middle of a smooth one), 3 × 3 k-points centred on Γ, Gaussian smearing of 0.15 eV extrapolated to zero, and a dipole correction. Spin is collinear, with a free moment. Each site and saddle is converged to 0.03 eV/Å on DFT's own forces, and each saddle's DFT curvature along its path is negative or nearly zero, unless a doubt says otherwise. Forces had an SCF tolerance of 1e-6 eV an atom, which is looser than the default. Each energy had the default, and the program's search for lower electronic states. In a magnetic slab that search keeps the order of the slab's moments.", "r²SCAN+rVV10": "Converged in the same way at its own lattice constant (+0.2%), with a cutoff of 570 eV. Its points began at PBEsol's, and it had no search of its own for other sites or paths.", "RPBE": "Converged in the same way at its own lattice constant (+1.9%), with a cutoff of 420 eV. Its points began at PBEsol's, and it had no search of its own for other sites or paths.", "search": "The learned potential PET-MAD-S v1.6.0, corrected to this case's 30 PBEsol points, proposed the structures. From 19 unlike places it found 8 sites and traced 5 paths between sites, and 3 exchanges with one surface atom, of which DFT followed the lowest if it came within about 0.6 eV of the hops. Every energy here is DFT's, but which sites a saddle joins, and the stability of each point in other directions, rest on that corrected potential.", "left_out": "The energies have no zero-point or thermal part, and no spin–orbit coupling. The cell is neutral, and the surface has no defects but those named."}, "known_errors": ["Against 5 measured barriers along steps, r²SCAN+rVV10's median error is 35% (0.27 eV), and against 10 measured Ehrlich–Schwoebel barriers it is 0.15 eV (120% of their mean size), with 0.68 eV the worst. PBEsol's are 39% and 136%, and RPBE's 30% and 98%. Always guessing the median measured value would err by 18% and 0.05 eV (44%), so both miss our marks. It was noticed afterwards that one measured descent probably counts from a trap at the step's brink. Counted so, r²SCAN+rVV10's median error falls to 0.10 eV (85%), which still misses. Real steps have kinks, at which descent can be easier. On flat faces, mostly of metals, r²SCAN+rVV10's barriers have a median error of 26% against 87 measurements, which misses our mark of 20%.", "Against 26 measured adsorption energies of metal atoms, nearly all on metals, r²SCAN+rVV10's median error is 26% (0.53 eV; always guessing the measured median gives 15%), and it binds too strongly in 21. That misses our mark of 10%.", "A harder search from other starts, begun on another potential, was made for 7 random cases of this sort (1 slower one had not ended, and may do worse). It changed none of 27 barriers by over 0.03 eV, and 1 more had a value in only one of the searches. Rearranged structures are only met by chance, and it met one over 0.1 eV below the usual search's lowest in none of those cases.", "In 4 random cases at steps, one more layer with a finer k-mesh and more vacuum changed barriers by a mean of 0.02 eV (4% of their mean size) and at most 0.05 eV, and adsorption energies by a mean of 0.01 eV (1% or less of their mean size) and at most 0.01 eV. It changed one case's Ehrlich–Schwoebel barriers by more, from +0.09 to -0.06 eV by a hop, and from -0.07 to -0.16 by exchange. Wider terraces weren't tried. "], "meanings": "An adsorption energy is from the clean slab and the free atom, and is negative where the atom binds. The terrace's hop runs along the step, between the first and second rows behind the edge's own. A barrier for descending counts from the lowest site at the brink, or from the terrace's if the brink has none. An Ehrlich–Schwoebel barrier is the descent's saddle less that of the terrace's hop. In an exchange the adatom takes the place of an atom of the edge, and pushes it out to the step's foot. Exchange on the terrace and along the foot isn't covered, though on some (100) faces it is the terrace's easier move.", "doubts": ["Some of these results are doubtful; see the notes after them."], "energies_eV": {"barrier for hopping on the terrace": {"PBEsol": 0.271, "r²SCAN+rVV10": 0.263, "RPBE": 0.247}, "barrier for hopping along the step's foot": {"PBEsol": 0.857, "r²SCAN+rVV10": 0.83, "RPBE": 0.736}, "barrier for descending by a hop": {"PBEsol": 0.562, "r²SCAN+rVV10": 0.578, "RPBE": 0.453}, "Ehrlich–Schwoebel barrier, by a hop": {"PBEsol": 0.308, "r²SCAN+rVV10": 0.396, "RPBE": 0.233}, "barrier for descending by exchange": {"PBEsol": 0.087, "r²SCAN+rVV10": 0.075, "RPBE": 0.106}, "Ehrlich–Schwoebel barrier, by exchange": {"PBEsol": -0.168, "r²SCAN+rVV10": -0.107, "RPBE": -0.114}, "energy at the step's foot, from the terrace": {"PBEsol": -1.331, "r²SCAN+rVV10": -1.181, "RPBE": -1.007}, "adsorption energy at the step's foot": {"PBEsol": -7.172, "r²SCAN+rVV10": -6.387, "RPBE": -5.444}, "adsorption energy in the rearranged structure": {"PBEsol": -7.632}}, "agreement_between_methods": ["The barrier for hopping along the step's foot spans 0.121 eV among these 3 methods, or 15% of their mean size.", "The adsorption energy at the step's foot spans 1.728 eV among these 3 methods, or 27% of their mean size.", "Of descent by a hop and descent by exchange, descent by exchange is lower in PBEsol, r²SCAN+rVV10 and RPBE.", "They agree on the sign of each energy that more than one of them gives."], "rates_per_second": {"about": "At 25, 100, 250 and 400 °C, for crossing one copy of that saddle from the site that its barrier counts from, by transition-state theory with no tunnelling or recrossing. Every method takes PBEsol's prefactors, which treat the adatom alone, on a held slab, as a quantum harmonic oscillator. The prefactors haven't been checked against measurements, and an error of 0.1 eV in a barrier changes a rate 49-fold at 25 °C and 5.6-fold at 400 °C.", "hopping on the terrace": {"prefactor": "2.1e12, 2.1e12, 2.1e12, 2.1e12 (from vibrations of 2.5, 2.6 and 4.7 THz at the site, and 3.2 and 4.7 THz across the saddle)", "PBEsol": "5.5e7, 4.6e8, 5.1e9, 1.9e10", "r²SCAN+rVV10": "7.5e7, 5.8e8, 6.1e9, 2.2e10", "RPBE": "1.4e8, 9.6e8, 8.7e9, 2.9e10", "fastest_over_slowest": "2.5, 2.1, 1.7, 1.5"}, "hopping along the step's foot": {"prefactor": "1.4e12, 1.4e12, 1.5e12, 1.5e12 (from vibrations of 1.9, 3.1 and 4.5 THz at the site, and 3.9 and 4.5 THz across the saddle)", "PBEsol": "4.7e-3, 3.9e0, 8.0e3, 5.6e5", "r²SCAN+rVV10": "1.4e-2, 8.9e0, 1.5e4, 8.9e5", "RPBE": "5.2e-1, 1.7e2, 1.2e5, 4.5e6", "fastest_over_slowest": "1.1e2, 43, 15, 8.1"}, "descending by a hop": {"prefactor": "1.6e12, 1.6e12, 1.6e12, 1.6e12 (from vibrations of 2.2, 2.5 and 4.8 THz at the site, and 3.5 and 4.9 THz across the saddle)", "PBEsol": "5.0e2, 4.0e4, 6.0e6, 9.7e7", "r²SCAN+rVV10": "2.7e2, 2.4e4, 4.2e6, 7.4e7", "RPBE": "3.4e4, 1.2e6, 6.8e7, 6.4e8", "fastest_over_slowest": "1.3e2, 49, 16, 8.6"}, "descending by exchange": {"prefactor": "2.1e12, 2.1e12, 2.1e12, 2.1e12 (assumed to be that for hopping on the terrace, so these rates may be tenfold off or more)", "note": "The barrier is under 3 kT from 25 °C in r²SCAN+rVV10, and from 100 °C in PBEsol, and from 250 °C in RPBE. The motion is then no longer by separate hops, and the rate is only a scale.", "PBEsol": "7.1e10, 1.4e11, 3.0e11, 4.6e11", "r²SCAN+rVV10": "1.1e11, 2.0e11, 3.9e11, 5.7e11", "RPBE": "3.4e10, 7.7e10, 2.0e11, 3.3e11", "fastest_over_slowest": "3.3, 2.6, 2, 1.7"}}, "sites_and_saddles_in_PBEsol": {"terrace site": {"nearest_neighbours_A": "3 Rh at 2.41", "distance_beyond_the_edge's_row_A": -3.78, "height_over_the_edge's_row_A": 1.86, "most_displaced_atom_of_the_slab": "Rh, by 0.15 Å", "adatom's_Bader_charge_e": -0.12, "adatom's_Hirshfeld_moment_muB": 0.0, "change_in_the_work_function_eV": -0.26, "atoms_around_the_adatom_A": "Ir 0.00 0.00 0.00; Rh 1.44 -0.49 -1.87; Rh -1.44 -0.49 -1.87; Rh 0.00 1.94 -1.43; Rh 0.00 -2.72 -2.30; Rh 2.69 1.83 -1.51; Rh -2.69 1.83 -1.51; Rh 0.00 0.70 -3.88"}, "saddle on the terrace": {"energy_over_the_terrace_site_eV": 0.271, "nearest_neighbours_A": "2 Rh at 2.36, 1 Rh at 2.82", "distance_beyond_the_edge's_row_A": -3.35, "height_over_the_edge's_row_A": 1.89, "most_displaced_atom_of_the_slab": "Rh, by 0.19 Å", "adatom's_Bader_charge_e": -0.13, "adatom's_Hirshfeld_moment_muB": 0.5, "cell's_moment_muB": 0.94, "change_in_the_work_function_eV": -0.24, "adatom's_rough_share_of_the_motion_along_the_path": 0.9, "atoms_around_the_adatom_A": "Ir 0.00 0.00 0.00; Rh -0.74 -0.95 -2.03; Rh 0.78 1.58 -1.58; Rh -1.92 1.37 -1.54; Rh 1.99 -0.81 -1.93; Rh -0.64 3.69 -1.26; Rh -3.36 -0.84 -2.01; Rh 0.70 -3.14 -2.41; Rh 3.40 1.43 -1.62; Rh 0.70 0.29 -3.99"}, "site at the brink": {"energy_over_the_terrace_site_eV": 0.017, "nearest_neighbours_A": "2 Rh at 2.42, 1 Rh at 2.45", "distance_beyond_the_edge's_row_A": -1.49, "height_over_the_edge's_row_A": 1.88, "most_displaced_atom_of_the_slab": "Rh, by 0.10 Å", "adatom's_Bader_charge_e": -0.14, "adatom's_Hirshfeld_moment_muB": 0.0, "change_in_the_work_function_eV": -0.23, "atoms_around_the_adatom_A": "Ir 0.00 0.00 0.00; Rh 1.42 -0.46 -1.90; Rh -1.42 -0.46 -1.90; Rh 0.00 1.87 -1.59; Rh 0.00 -2.69 -2.31; Rh 2.69 1.81 -1.58; Rh -2.69 1.81 -1.58; Rh 0.00 0.75 -3.93"}, "saddle of the descent by a hop": {"energy_over_the_terrace_site_eV": 0.579, "nearest_neighbours_A": "2 Rh at 2.31", "distance_beyond_the_edge's_row_A": 1.08, "height_over_the_edge's_row_A": 1.44, "most_displaced_atom_of_the_slab": "Rh, by 0.17 Å", "adatom's_Bader_charge_e": -0.14, "adatom's_Hirshfeld_moment_muB": 0.0, "change_in_the_work_function_eV": -0.12, "adatom's_rough_share_of_the_motion_along_the_path": 0.99, "atoms_around_the_adatom_A": "Ir 0.00 0.00 0.00; Rh 1.50 -0.79 -1.57; Rh -1.50 -0.79 -1.57; Rh 0.00 0.44 -3.45; Rh 0.00 -3.00 -1.94; Rh -1.33 2.72 -3.13; Rh 1.34 2.72 -3.13; Rh -2.68 0.46 -3.47; Rh 2.68 0.46 -3.47"}, "saddle of the descent by exchange": {"energy_over_the_terrace_site_eV": 0.104, "nearest_neighbours_A": "1 Rh at 2.36, 2 Rh at 2.41", "distance_beyond_the_edge's_row_A": -1.04, "height_over_the_edge's_row_A": 1.54, "most_displaced_atom_of_the_slab": "Rh, by 0.68 Å", "adatom's_Bader_charge_e": -0.14, "adatom's_Hirshfeld_moment_muB": 0.0, "change_in_the_work_function_eV": -0.11, "adatom's_rough_share_of_the_motion_along_the_path": 0.41, "atoms_around_the_adatom_A": "Ir 0.00 0.00 0.00; Rh 0.00 1.97 -1.30; Rh 1.45 -1.00 -1.65; Rh -1.45 -1.00 -1.65; Rh 2.61 1.31 -1.32; Rh -2.61 1.31 -1.32; Rh 0.00 0.27 -3.55; Rh 0.00 -3.20 -2.06"}, "site at the step's foot": {"energy_over_the_terrace_site_eV": -1.331, "nearest_neighbours_A": "1 Rh at 2.49, 2 Rh at 2.55, 2 Rh at 2.56", "distance_beyond_the_edge's_row_A": 2.27, "height_over_the_edge's_row_A": -0.08, "most_displaced_atom_of_the_slab": "Rh, by 0.10 Å", "adatom's_Bader_charge_e": -0.15, "adatom's_Hirshfeld_moment_muB": 0.0, "change_in_the_work_function_eV": 0.0, "atoms_around_the_adatom_A": "Ir 0.00 0.00 0.00; Rh 0.00 -1.03 -2.27; Rh 1.35 1.26 -1.76; Rh -1.36 1.26 -1.76; Rh 1.35 -2.16 -0.30; Rh -1.35 -2.16 -0.30; Rh 2.70 -0.99 -2.19; Rh -2.70 -0.99 -2.19; Rh 0.00 3.55 -1.43"}, "saddle along the step's foot": {"energy_over_the_terrace_site_eV": -0.473, "nearest_neighbours_A": "1 Rh at 2.36, 1 Rh at 2.37, 2 Rh at 2.64", "distance_beyond_the_edge's_row_A": 2.16, "height_over_the_edge's_row_A": -0.11, "most_displaced_atom_of_the_slab": "Rh, by 0.22 Å", "adatom's_Bader_charge_e": -0.12, "adatom's_Hirshfeld_moment_muB": 0.0, "change_in_the_work_function_eV": -0.02, "adatom's_rough_share_of_the_motion_along_the_path": 0.92, "atoms_around_the_adatom_A": "Ir 0.00 0.00 0.00; Rh 0.00 -2.35 -0.18; Rh 0.00 1.50 -1.84; Rh 1.34 -0.89 -2.09; Rh -1.34 -0.89 -2.09; Rh -2.68 -2.15 -0.23; Rh 2.68 -2.15 -0.23; Rh -2.68 1.39 -1.78; Rh 2.68 1.39 -1.78; Rh -1.35 3.66 -1.40; Rh 1.35 3.66 -1.40; Rh 0.00 -3.24 -2.61"}, "rearranged structure": {"energy_over_the_terrace_site_eV": -1.791, "nearest_neighbours_A": "1 Rh at 2.52, 1 Rh at 2.58, 1 Rh at 2.60, 1 Rh at 2.61, 1 Rh at 2.62, 1 Rh at 2.63, 2 Rh at 2.66", "distance_beyond_the_edge's_row_A": 0.05, "height_over_the_edge's_row_A": -0.02, "most_displaced_atom_of_the_slab": "Rh, by 2.57 Å, with its neighbours 1 Rh at 2.52, 1 Ir at 2.52, 1 Rh at 2.55, 1 Rh at 2.67, 1 Rh at 2.69 Å", "adatom's_Bader_charge_e": -0.17, "adatom's_Hirshfeld_moment_muB": 0.0, "change_in_the_work_function_eV": -0.04, "atoms_around_the_adatom_A": "Ir 0.00 0.00 0.00; Rh 1.18 2.20 0.39; Rh -0.02 -1.12 -2.33; Rh -1.37 1.21 -1.85; Rh 1.33 1.18 -1.91; Rh 1.32 -2.24 -0.33; Rh -1.33 -2.24 -0.32; Rh -2.66 -0.04 0.03; Rh 2.66 0.01 0.03; Rh 2.67 -1.11 -2.32; Rh -2.69 -1.10 -2.31; Rh -0.02 3.48 -1.46"}}, "clean_surface": {"work_function_eV": {"PBEsol": 5.09, "r²SCAN+rVV10": 5.02, "RPBE": 4.78}, "largest_Hirshfeld_moment_of_an_atom_muB": {"PBEsol": 0.0, "r²SCAN+rVV10": 0.73, "RPBE": 0.0}}, "free_atom": {"moment_muB": {"PBEsol": 3.0, "r²SCAN+rVV10": 3.0, "RPBE": 3.0}}, "notes_on_the_results": {"doubts": ["The search met a structure in which the atom has gone beneath the surface, or displaced or reacted with its atoms, and which is 0.46 eV lower in PBEsol. So any barriers are those of a metastable adatom. In PBEsol that structure is the exchange's end.", "The clean slab is magnetic in r²SCAN+rVV10 (up to 0.73 μB on an atom), but not in PBEsol and RPBE. That magnetism may be an error of the functional, which its values then carry."]}, "run_times": ["r²SCAN+rVV10 relaxation of a bulk metal in the DFT code (1 atoms): 9 s on 8 vCPUs (AMD EPYC).", "r²SCAN+rVV10 relaxation of a clean slab (96 atoms): 7,066 s on 16 vCPUs (AMD EPYC).", "PBEsol relaxation of a bulk metal in the DFT code (1 atoms): 8 s on 8 vCPUs (AMD EPYC).", "PBEsol relaxation of a clean slab, 2 runs (96 atoms): 196 to 647 s each on 16 vCPUs (AMD EPYC).", "search for sites and paths on the learned potential PET-MAD-S v1.6.0 (97 atoms): 515 s on 8 vCPUs (AMD EPYC).", "PBEsol single points that steer the search in the DFT code, 6 runs (97 atoms): 291 to 1,113 s each on 16 vCPUs (AMD EPYC, AMD EPYC 9755, Intel Xeon).", "search for sites and paths on the learned potential PET-MAD-S v1.6.0, corrected to the DFT points so far, 2 runs (97 atoms): 505 to 741 s each on 8 vCPUs (AMD EPYC, Intel Xeon).", "PBEsol points that settle a minimum, and its search for lower states, in the DFT code, 4 runs (97 atoms): 543 to 851 s each on 16 vCPUs (AMD EPYC).", "PBEsol points that settle a saddle, and its search for lower states, in the DFT code, 4 runs (97 atoms): 1,044 to 2,679 s each on 16 vCPUs (AMD EPYC, AMD EPYC 9755).", "PBEsol single point of a clean slab, with the search for lower states, in the DFT code (96 atoms): 812 s on 16 vCPUs (AMD EPYC).", "PBEsol states of a free atom in the DFT code (1 atoms): 30 s on 8 vCPUs (AMD EPYC).", "PBEsol single points for the adatom's vibrations in the DFT code, 6 runs (97 atoms): 307 to 2,555 s each on 16 vCPUs (AMD EPYC, AMD EPYC 9755, Intel Xeon).", "r²SCAN+rVV10 single point of a clean slab, with the search for lower states, in the DFT code (96 atoms): 4,561 s on 16 vCPUs (Intel Xeon).", "r²SCAN+rVV10 states of a free atom in the DFT code (1 atoms): 242 s on 8 vCPUs (AMD EPYC).", "r²SCAN+rVV10 points that settle a minimum, and its search for lower states, in the DFT code, 3 runs (97 atoms): 4,534 to 4,639 s each on 32 vCPUs (AMD EPYC 9755, Intel Xeon).", "r²SCAN+rVV10 points that settle a saddle, and its search for lower states, in the DFT code, 4 runs (97 atoms): 1,568 to 2,817 s each on 32 vCPUs (AMD EPYC, Intel Xeon).", "RPBE relaxation of a bulk metal in the DFT code (1 atoms): 8 s on 8 vCPUs (AMD EPYC).", "RPBE relaxation of a clean slab, 2 runs (96 atoms): 241 to 549 s each on 16 vCPUs (AMD EPYC).", "RPBE single point of a clean slab, with the search for lower states, in the DFT code (96 atoms): 771 s on 16 vCPUs (AMD EPYC).", "RPBE states of a free atom in the DFT code (1 atoms): 49 s on 8 vCPUs (AMD EPYC).", "RPBE points that settle a minimum, and its search for lower states, in the DFT code, 3 runs (97 atoms): 776 to 1,903 s each on 16 vCPUs (AMD EPYC 9755, Intel Xeon, Intel Xeon 6975P-C).", "RPBE points that settle a saddle, and its search for lower states, in the DFT code, 4 runs (97 atoms): 1,160 to 3,525 s each on 16 vCPUs (AMD EPYC, AMD EPYC 9755)."]}